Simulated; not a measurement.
{"formula": "Ti2Mn3Ge", "space_group": "R-3m", "property": "magnetic ground state among collinear orders", "method": {"name": "r²SCAN", "program": "dft", "known_error": "On metals of V to Ni other than oxides and halides in our tests, it told rightly whether a magnet has a net moment or is an antiferromagnet in 82 of 96, made strong magnets' net moments 14% too large on average, and gave moments to 13 of 22 that have no magnetic order. Its competing phases and elements may have used any of our builds. Put on one zero, their energies agreed within 0.13 meV per atom in nine of ten, but about one magnetic run in fifty ended in another state."}, "notes": ["The moments are spins alone, and a site's is that within a sphere whose radius is about 0.4 of its atom's shortest bond.", "The polarisation is averaged over about 0.1 eV.", "Moments that are too large can reverse the polarisation's sign, as they do in iron.", "In our tests r²SCAN made most magnetic metals' net moments too large, a few by over half. A weak moment can be several times too large, and even a large one may not be real."], "caution": "Some of these results are doubtful; see the notes after them.", "structure": {"cell": {"a": 4.898, "c": 12.347}, "sites": [["Ti", "6c", 0, 0, 0.3759], ["Mn", "9d", 0.5, 0, 0.5], ["Ge", "3a", 0, 0, 0]], "relaxed_in": "r²SCAN", "starting_structure": "a calculated one from the Alexandria database"}, "values": {"magnetic_order": "ferrimagnetic", "kind_of_order_is_decided_in_this_method": true, "net_moment_μB_per_formula_unit": 1.05, "magnetisation_T": 0.14, "site_moments_μB": {"Ti": -0.68, "Mn": [2.68, -2.6]}, "spin_polarisation_at_fermi_level_percent": 10, "list_of_orders": [{"order": "the ground state's order (spins opposed in 2/3 of the Mn–Mn pairs at 2.45 Å, 2/3 of the Mn–Ti pairs at 2.89 Å and 2/3 at 2.94 Å)", "energy_meV_per_magnetic_atom": -49}, {"order": "Mn opposed to Ti (spins opposed in none of the Mn–Mn pairs at 2.45 Å, all of the Mn–Ti pairs at 2.89 Å and all at 2.94 Å) (1.2 μB on Ti)", "energy_meV_per_magnetic_atom": 0}, {"order": "spins opposed in 2/3 of the Mn–Mn pairs at 2.45 Å, 2/3 of the Mn–Ti pairs at 2.89 Å and 1/3 at 2.94 Å (0.3 μB on Ti)", "energy_meV_per_magnetic_atom": 4.9}]}, "ground_state": {"method": "r²SCAN", "program": "dft", "energy_above_hull_meV_per_atom": 79}, "notes_on_the_results": {"notes": ["By their coarse meshes of k-points, the list's energies can be several meV off.", "Another structure of this formula, one from Alexandria in space group P6_3/mmc, lies 20 meV per atom below the crystal.", "Spins are opposed in 2/3 of the Mn–Mn pairs at 2.45 Å.", "This is the lowest state found from 24 collinear starts. The list's distances and energies, per Mn, are from rougher runs with fewer k-points, on one structure close to the final one. With the two compared states relaxed and with the full k-points, this state lies 29 meV per Mn below the state that parallel spins led to. Some spins of a parallel start turned over by themselves, so there is no relaxed parallel state to compare with. The list leaves out further states, from +93 up.", "By our own fit to the orders' energies, the Mn–Mn pairs at 2.45 Å favour opposed spins, yet this order has 1/3 of them parallel. So a non-collinear order, which this search leaves out, is likely to be lower.", "In its magnetic order, a distortion strains the crystal by up to 2.7% and shifts atoms by up to 0.01 Å, which is averaged out in the structure that is given."]}}